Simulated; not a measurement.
{"material": "amorphous Hf₀.₆Nb₀.₄O₂.₂ on 4H-SiC", "family": "amorphous insulators on GaN and silicon carbide", "design": {"channel": "4H-SiC", "host": "Hf", "guest": "Nb", "share": 0.4, "nitrogen": 0}, "what": "one periodic stack of amorphous Hf₀.₆Nb₀.₄O₂.₂ and 4H-SiC(0001), with two interfaces", "formula": "Hf18Nb12C120H24O78Si120", "method": "Quenched from the melt with the learned potential PET-MAD, and partly relaxed in r²SCAN with the channel's inner planes held. The barriers use this stack's line-up, HSE06 edges for the channel, and dielectric-dependent PBE0 edges for the vibrating glass. The channel is two mirrored halves, whose backs are capped with hydrogen and face each other across a gap.", "check_against_measurements": {"summary": "Barriers for holes were compared with 18 photoemission values from three groups, mostly of simple oxides on GaN. A change of insulator within one group's values was 0.63 eV off, against 1.03 eV for predicting no change, but among the metal oxides alone it was hardly better than predicting no change. Barriers for electrons failed the same check (1.6 eV off, no better than no change), and oxynitrides, the interface's own dipole and the other properties are unchecked.", "properties": {"barrier for holes": {"bar": "missed, with an error in a change of 0.63 eV, where 0.5 was allowed and predicting no change gives 1.03", "least_change_taken_as_resolved": "0.65 eV"}}, "failed": {"barrier for electrons": "an error in a change of 1.63 eV, against a bar of 0.50 and 1.60 for predicting no change"}}, "known_limit": "Against 12 measured cases on GaN and SiC, ten of this method's conduction edges were within about 0.8 eV, as often high as low. MgO's was about 3 eV too low, and that of an oxide of Al and Ti 1.5 eV too high. So a change in the barrier for electrons between insulators was no better than predicting none.", "caveats": ["By our own rule, a cell is partly crystallised if its cations' strongest Bragg peak is over half a perfect crystal's. Glassy ones have 0.15 to 0.4 of it, and some lie between.", "The hybrid's gaps of these glasses can miss those of real films by about 2 eV either way. Silica's is 9.9 eV against a measured 8.9 (Afanas'ev and Stesmans, 2000), and MgO's barriers on GaN are 2.3 eV for holes and 0.1 for electrons, against a measured 1.2 and 2.8 (Supardan and colleagues, 2019)."], "against_photoemission": "This very pair wasn't compared. In the check's HfO₂ on 4H-SiC, the insulator's conduction edge over the channel's valence edge is 0.23 eV above one group's measured value, and the barrier for holes is 0.57 eV above one group's measured value. This design may miss by another amount.", "quench_ps": 13.8, "partly_crystallised": false, "strongest_bragg_peak_of_the_cations": 0.277, "barriers_ev": {"electrons": 0.197, "holes": 2.181}, "r2scan_gap_at_one_k_point_ev": 2.056, "largest_force_left_ev_angstrom": 0.441, "structure_from_learned_potential": {"lattice_angstrom": [[9.228, 5.328, 0.0], [-9.228, 5.328, 0.0], [0.0, 0.0, 46.396]], "sites_fractional": [["Si", 0.9986, 0.5001, 0.5911], ["Si", 0.1667, 0.8387, 0.5903], ["Si", 0.9997, 0.0043, 0.5895], ["Si", 0.1697, 0.335, 0.5925], ["Si", 0.3334, 0.67, 0.5923], ["Si", 0.3339, 0.1714, 0.5904], ["Si", 0.5032, 0.5031, 0.5912], ["Si", 0.6653, 0.8326, 0.5931], ["Si", 0.4962, 0.0002, 0.5917], ["Si", 0.6653, 0.3355, 0.5884], ["Si", 0.8387, 0.6696, 0.5897], ["Si", 0.8349, 0.171, 0.591], ["C", 0.1658, 0.6684, 0.578], ["C", 0.3334, 0.004, 0.5769], ["C", 0.1666, 0.1695, 0.5769], ["C", 0.3351, 0.5033, 0.5785], ["C", 0.5006, 0.8345, 0.5782], ["C", 0.5002, 0.337, 0.5765], ["C", 0.6694, 0.6691, 0.5781], ["C", 0.8302, 0.0009, 0.5782], ["C", 0.6656, 0.1669, 0.5775], ["C", 0.8341, 0.5014, 0.5763], ["C", 0.0009, 0.838, 0.5766], ["C", 0.0032, 0.3355, 0.5778], ["Si", 0.1667, 0.6667, 0.5369], ["Si", 0.3334, 0.0007, 0.5365], ["Si", 0.1666, 0.1673, 0.5364], ["Si", 0.3334, 0.5006, 0.5372], ["Si", 0.5002, 0.8333, 0.5372], ["Si", 0.4998, 0.334, 0.5361], ["Si", 0.6667, 0.6671, 0.5368], ["Si", 0.832, 0.9999, 0.5369], ["Si", 0.6662, 0.1661, 0.5366], ["Si", 0.8337, 0.5003, 0.536], ["Si", 0.0004, 0.8343, 0.5361], ["Si", 0.001, 0.3338, 0.5369], ["C", 0.1667, 0.5, 0.5229], ["C", 0.3333, 0.8333, 0.5229], ["C", 0.1667, 1.0, 0.5229], ["C", 0.3333, 0.3333, 0.5229], ["C", 0.5, 0.6667, 0.5229], ["C", 0.5, 0.1667, 0.5229], ["C", 0.6667, 0.5, 0.5229], ["C", 0.8333, 0.8333, 0.5229], ["C", 0.6667, 1.0, 0.5229], ["C", 0.8333, 0.3333, 0.5229], ["C", 0.0, 0.6667, 0.5229], ["C", 0.0, 0.1667, 0.5229], ["Si", 0.1667, 0.5, 0.4821], ["Si", 0.3333, 0.8333, 0.4821], ["Si", 0.1667, 1.0, 0.4821], ["Si", 0.3333, 0.3333, 0.4821], ["Si", 0.5, 0.6667, 0.4821], ["Si", 0.5, 0.1667, 0.4821], ["Si", 0.6667, 0.5, 0.4821], ["Si", 0.8333, 0.8333, 0.4821], ["Si", 0.6667, 1.0, 0.4821], ["Si", 0.8333, 0.3333, 0.4821], ["Si", 0.0, 0.6667, 0.4821], ["Si", 0.0, 0.1667, 0.4821], ["C", 0.1667, 0.6667, 0.4685], ["C", 0.3333, 0.0, 0.4685], ["C", 0.1667, 0.1667, 0.4685], ["C", 0.3333, 0.5, 0.4685], ["C", 0.5, 0.8333, 0.4685], ["C", 0.5, 0.3333, 0.4685], ["C", 0.6667, 0.6667, 0.4685], ["C", 0.8333, 0.0, 0.4685], ["C", 0.6667, 0.1667, 0.4685], ["C", 0.8333, 0.5, 0.4685], ["C", 0.0, 0.8333, 0.4685], ["C", 0.0, 0.3333, 0.4685], ["Si", 0.1667, 0.6667, 0.4278], ["Si", 0.3333, 0.0, 0.4278], ["Si", 0.1667, 0.1667, 0.4278], ["Si", 0.3333, 0.5, 0.4278], ["Si", 0.5, 0.8333, 0.4278], ["Si", 0.5, 0.3333, 0.4278], ["Si", 0.6667, 0.6667, 0.4278], ["Si", 0.8333, 0.0, 0.4278], ["Si", 0.6667, 0.1667, 0.4278], ["Si", 0.8333, 0.5, 0.4278], ["Si", 0.0, 0.8333, 0.4278], ["Si", 0.0, 0.3333, 0.4278], ["C", 1.0, 0.5, 0.4144], ["C", 0.1667, 0.8333, 0.4144], ["C", 0.0, 0.0, 0.4144], ["C", 0.1667, 0.3333, 0.4144], ["C", 0.3333, 0.6667, 0.4144], ["C", 0.3333, 0.1667, 0.4144], ["C", 0.5, 0.5, 0.4144], ["C", 0.6667, 0.8333, 0.4144], ["C", 0.5, 1.0, 0.4144], ["C", 0.6667, 0.3333, 0.4144], ["C", 0.8333, 0.6667, 0.4144], ["C", 0.8333, 0.1667, 0.4144], ["Si", 1.0, 0.5, 0.3736], ["Si", 0.1667, 0.8333, 0.3736], ["Si", 0.0, 0.0, 0.3736], ["Si", 0.1667, 0.3333, 0.3736], ["Si", 0.3333, 0.6667, 0.3736], ["Si", 0.3333, 0.1667, 0.3736], ["Si", 0.5, 0.5, 0.3736], ["Si", 0.6667, 0.8333, 0.3736], ["Si", 0.5, 1.0, 0.3736], ["Si", 0.6667, 0.3333, 0.3736], ["Si", 0.8333, 0.6667, 0.3736], ["Si", 0.8333, 0.1667, 0.3736], ["C", 0.1667, 0.6667, 0.36], ["C", 0.3333, 0.0, 0.36], ["C", 0.1667, 0.1667, 0.36], ["C", 0.3333, 0.5, 0.36], ["C", 0.5, 0.8333, 0.36], ["C", 0.5, 0.3333, 0.36], ["C", 0.6667, 0.6667, 0.36], ["C", 0.8333, 0.0, 0.36], ["C", 0.6667, 0.1667, 0.36], ["C", 0.8333, 0.5, 0.36], ["C", 0.0, 0.8333, 0.36], ["C", 0.0, 0.3333, 0.36], ["H", 0.1667, 0.6667, 0.3369], ["H", 0.3333, 0.0, 0.3369], ["H", 0.1667, 0.1667, 0.3369], ["H", 0.3333, 0.5, 0.3369], ["H", 0.5, 0.8333, 0.3369], ["H", 0.5, 0.3333, 0.3369], ["H", 0.6667, 0.6667, 0.3369], ["H", 0.8333, 0.0, 0.3369], ["H", 0.6667, 0.1667, 0.3369], ["H", 0.8333, 0.5, 0.3369], ["H", 0.0, 0.8333, 0.3369], ["H", 0.0, 0.3333, 0.3369], ["Si", 0.0007, 0.5042, 0.9986], ["Si", 0.1624, 0.8351, 0.9987], ["Si", 0.9987, 0.0042, 0.001], ["Si", 0.165, 0.3363, 1.0], ["Si", 0.3341, 0.6689, 0.9997], ["Si", 0.333, 0.171, 0.999], ["Si", 0.4983, 0.5012, 0.0], ["Si", 0.6655, 0.8389, 0.0002], ["Si", 0.4984, 0.0055, 0.999], ["Si", 0.6638, 0.3369, 0.9991], ["Si", 0.832, 0.6693, 0.0006], ["Si", 0.8326, 0.169, 1.0], ["C", 0.167, 0.6695, 0.0127], ["C", 0.3308, 0.002, 0.0123], ["C", 0.1669, 0.1708, 0.0134], ["C", 0.3316, 0.5015, 0.0134], ["C", 0.4984, 0.8375, 0.0129], ["C", 0.4985, 0.336, 0.0138], ["C", 0.6647, 0.6705, 0.0131], ["C", 0.8312, 0.0024, 0.014], ["C", 0.666, 0.1697, 0.013], ["C", 0.8333, 0.5016, 0.0129], ["C", 0.9988, 0.8369, 0.0138], ["C", 0.9987, 0.3364, 0.0129], ["Si", 0.1667, 0.6672, 0.0538], ["Si", 0.3329, 0.0002, 0.0536], ["Si", 0.1672, 0.1677, 0.0542], ["Si", 0.3328, 0.4999, 0.0542], ["Si", 0.4995, 0.8342, 0.054], ["Si", 0.4997, 0.3337, 0.0541], ["Si", 0.6663, 0.6674, 0.0541], ["Si", 0.8327, 0.0001, 0.0545], ["Si", 0.6665, 0.1673, 0.0539], ["Si", 0.8335, 0.4999, 0.0539], ["Si", 0.0001, 0.834, 0.0542], ["Si", 0.9997, 0.3341, 0.054], ["C", 0.1667, 0.5, 0.0677], ["C", 0.3333, 0.8333, 0.0677], ["C", 0.1667, 1.0, 0.0677], ["C", 0.3333, 0.3333, 0.0677], ["C", 0.5, 0.6667, 0.0677], ["C", 0.5, 0.1667, 0.0677], ["C", 0.6667, 0.5, 0.0677], ["C", 0.8333, 0.8333, 0.0677], ["C", 0.6667, 1.0, 0.0677], ["C", 0.8333, 0.3333, 0.0677], ["C", 0.0, 0.6667, 0.0677], ["C", 0.0, 0.1667, 0.0677], ["Si", 0.1667, 0.5, 0.1085], ["Si", 0.3333, 0.8333, 0.1085], ["Si", 0.1667, 1.0, 0.1085], ["Si", 0.3333, 0.3333, 0.1085], ["Si", 0.5, 0.6667, 0.1085], ["Si", 0.5, 0.1667, 0.1085], ["Si", 0.6667, 0.5, 0.1085], ["Si", 0.8333, 0.8333, 0.1085], ["Si", 0.6667, 1.0, 0.1085], ["Si", 0.8333, 0.3333, 0.1085], ["Si", 0.0, 0.6667, 0.1085], ["Si", 0.0, 0.1667, 0.1085], ["C", 0.1667, 0.6667, 0.1221], ["C", 0.3333, 0.0, 0.1221], ["C", 0.1667, 0.1667, 0.1221], ["C", 0.3333, 0.5, 0.1221], ["C", 0.5, 0.8333, 0.1221], ["C", 0.5, 0.3333, 0.1221], ["C", 0.6667, 0.6667, 0.1221], ["C", 0.8333, 0.0, 0.1221], ["C", 0.6667, 0.1667, 0.1221], ["C", 0.8333, 0.5, 0.1221], ["C", 0.0, 0.8333, 0.1221], ["C", 0.0, 0.3333, 0.1221], ["Si", 0.1667, 0.6667, 0.1628], ["Si", 0.3333, 0.0, 0.1628], ["Si", 0.1667, 0.1667, 0.1628], ["Si", 0.3333, 0.5, 0.1628], ["Si", 0.5, 0.8333, 0.1628], ["Si", 0.5, 0.3333, 0.1628], ["Si", 0.6667, 0.6667, 0.1628], ["Si", 0.8333, 0.0, 0.1628], ["Si", 0.6667, 0.1667, 0.1628], ["Si", 0.8333, 0.5, 0.1628], ["Si", 0.0, 0.8333, 0.1628], ["Si", 0.0, 0.3333, 0.1628], ["C", 1.0, 0.5, 0.1763], ["C", 0.1667, 0.8333, 0.1763], ["C", 0.0, 0.0, 0.1763], ["C", 0.1667, 0.3333, 0.1763], ["C", 0.3333, 0.6667, 0.1763], ["C", 0.3333, 0.1667, 0.1763], ["C", 0.5, 0.5, 0.1763], ["C", 0.6667, 0.8333, 0.1763], ["C", 0.5, 1.0, 0.1763], ["C", 0.6667, 0.3333, 0.1763], ["C", 0.8333, 0.6667, 0.1763], ["C", 0.8333, 0.1667, 0.1763], ["Si", 1.0, 0.5, 0.2171], ["Si", 0.1667, 0.8333, 0.2171], ["Si", 0.0, 0.0, 0.2171], ["Si", 0.1667, 0.3333, 0.2171], ["Si", 0.3333, 0.6667, 0.2171], ["Si", 0.3333, 0.1667, 0.2171], ["Si", 0.5, 0.5, 0.2171], ["Si", 0.6667, 0.8333, 0.2171], ["Si", 0.5, 1.0, 0.2171], ["Si", 0.6667, 0.3333, 0.2171], ["Si", 0.8333, 0.6667, 0.2171], ["Si", 0.8333, 0.1667, 0.2171], ["C", 0.1667, 0.6667, 0.2307], ["C", 0.3333, 0.0, 0.2307], ["C", 0.1667, 0.1667, 0.2307], ["C", 0.3333, 0.5, 0.2307], ["C", 0.5, 0.8333, 0.2307], ["C", 0.5, 0.3333, 0.2307], ["C", 0.6667, 0.6667, 0.2307], ["C", 0.8333, 0.0, 0.2307], ["C", 0.6667, 0.1667, 0.2307], ["C", 0.8333, 0.5, 0.2307], ["C", 0.0, 0.8333, 0.2307], ["C", 0.0, 0.3333, 0.2307], ["H", 0.1667, 0.6667, 0.2537], ["H", 0.3333, 0.0, 0.2537], ["H", 0.1667, 0.1667, 0.2537], ["H", 0.3333, 0.5, 0.2537], ["H", 0.5, 0.8333, 0.2537], ["H", 0.5, 0.3333, 0.2537], ["H", 0.6667, 0.6667, 0.2537], ["H", 0.8333, 0.0, 0.2537], ["H", 0.6667, 0.1667, 0.2537], ["H", 0.8333, 0.5, 0.2537], ["H", 0.0, 0.8333, 0.2537], ["H", 0.0, 0.3333, 0.2537], ["O", 0.9973, 0.8058, 0.9029], ["O", 0.5921, 0.874, 0.9025], ["O", 0.0817, 0.5188, 0.8582], ["Hf", 0.4937, 0.215, 0.9349], ["Nb", 0.3481, 0.3428, 0.6528], ["Nb", 0.3093, 0.4867, 0.8093], ["O", 0.6802, 0.3667, 0.7751], ["O", 0.2232, 0.2328, 0.8692], ["Hf", 0.0771, 0.6843, 0.8729], ["Hf", 0.0876, 0.3329, 0.862], ["Nb", 0.6489, 0.2075, 0.7535], ["O", 0.3207, 0.6802, 0.7244], ["O", 0.3439, 0.6598, 0.9641], ["O", 0.8632, 0.2584, 0.8694], ["O", 0.5059, 0.5025, 0.6272], ["O", 0.5959, 0.0997, 0.866], ["O", 0.8532, 0.0749, 0.9134], ["O", 0.975, 0.4858, 0.6262], ["O", 0.3751, 0.0396, 0.9069], ["Nb", 0.3374, 0.8561, 0.7332], ["Hf", 0.4376, 0.3657, 0.8605], ["O", 0.902, 0.6683, 0.8513], ["O", 0.3791, 0.6834, 0.8207], ["Hf", 0.5138, 0.8762, 0.8005], ["Hf", 0.5465, 0.6676, 0.9376], ["Hf", 0.3147, 0.8298, 0.6509], ["O", 0.4735, 0.9872, 0.6263], ["O", 0.6564, 0.849, 0.9638], ["O", 0.6991, 0.6584, 0.9178], ["O", 0.8363, 0.1586, 0.9643], ["O", 0.3246, 0.4871, 0.8558], ["O", 0.3413, 0.845, 0.7724], ["Nb", 0.3825, 0.9922, 0.8692], ["Nb", 0.0241, 0.1646, 0.9368], ["Hf", 0.7272, 0.3269, 0.8812], ["O", 0.8413, 0.1914, 0.6264], ["O", 0.966, 0.1085, 0.8539], ["O", 0.4467, 0.9235, 0.6863], ["Nb", 0.8005, 0.3261, 0.6481], ["Hf", 0.1884, 0.5256, 0.9345], ["O", 0.1413, 0.8227, 0.9638], ["O", 0.9988, 0.0265, 0.9662], ["O", 0.5095, 0.0199, 0.9633], ["O", 0.1664, 0.8438, 0.6254], ["O", 0.6613, 0.8162, 0.6286], ["O", 0.0928, 0.3432, 0.9102], ["O", 0.1322, 0.6513, 0.9143], ["O", 0.5309, 0.3379, 0.8983], ["O", 0.6431, 0.3568, 0.8434], ["Nb", 0.6532, 0.0235, 0.6986], ["O", 0.8365, 0.6684, 0.9659], ["O", 0.3927, 0.1612, 0.8479], ["O", 0.435, 0.2728, 0.6779], ["O", 0.4337, 0.4049, 0.8132], ["O", 0.1246, 0.7266, 0.6748], ["O", 0.5911, 0.6005, 0.8641], ["Hf", 0.0682, 0.0124, 0.8759], ["O", 0.6146, 0.8786, 0.8416], ["O", 0.8371, 0.8749, 0.8744], ["O", 0.6783, 0.1698, 0.6728], ["O", 0.3403, 0.1781, 0.964], ["O", 0.9933, 0.8831, 0.6763], ["O", 0.5769, 0.5358, 0.7388], ["O", 0.3209, 0.7884, 0.8707], ["Hf", 0.9828, 0.6852, 0.9377], ["O", 0.0165, 0.5172, 0.9627], ["O", 0.3322, 0.6823, 0.6279], ["O", 0.1537, 0.3392, 0.9638], ["Nb", 0.5338, 0.1841, 0.817], ["O", 0.544, 0.9888, 0.7359], ["O", 0.4203, 0.1789, 0.7878], ["O", 0.6397, 0.1054, 0.7906], ["O", 0.7531, 0.6515, 0.6761], ["O", 0.589, 0.802, 0.7694], ["Hf", 0.4551, 0.7036, 0.867], ["O", 0.6058, 0.8042, 0.6993], ["O", 0.3795, 0.5986, 0.9097], ["O", 0.288, 0.2631, 0.7429], ["O", 0.1703, 0.9106, 0.8596], ["O", 0.6689, 0.339, 0.6244], ["O", 0.8362, 0.0439, 0.6822], ["O", 0.118, 0.0957, 0.9157], ["Hf", 0.5039, 0.6697, 0.7373], ["O", 0.859, 0.4784, 0.6752], ["O", 0.1858, 0.3331, 0.6279], ["O", 0.5068, 0.2255, 0.7327], ["Hf", 0.7601, 0.0295, 0.87], ["O", 0.3408, 0.1981, 0.6249], ["O", 0.853, 0.5299, 0.8985], ["Hf", 0.3129, 0.161, 0.7117], ["Hf", 0.5992, 0.6811, 0.6631], ["O", 0.3621, 0.5121, 0.7699], ["O", 0.1224, 0.3537, 0.8165], ["Hf", 0.6656, 0.0258, 0.9365], ["O", 0.6474, 0.3328, 0.9645], ["O", 0.4975, 0.509, 0.9649], ["O", 0.8619, 0.6742, 0.6246], ["O", 0.1699, 0.1876, 0.6803], ["O", 0.9952, 0.015, 0.625], ["O", 0.2358, 0.9513, 0.7211], ["O", 0.4256, 0.9777, 0.8241], ["Hf", 0.4671, 0.374, 0.7659], ["Nb", 0.993, 0.0427, 0.6646], ["O", 0.7731, 0.1992, 0.726], ["Nb", 0.9375, 0.676, 0.6619], ["Nb", 0.7839, 0.6799, 0.8798], ["O", 0.4085, 0.5149, 0.6756], ["O", 0.6682, 0.1968, 0.9181]]}, "structure_after_r2scan": {"lattice_angstrom": [[9.228, 5.328, 0.0], [-9.228, 5.328, 0.0], [0.0, 0.0, 46.396]], "sites_fractional": [["Si", 0.9963, 0.4999, 0.5916], ["Si", 0.1651, 0.8339, 0.5905], ["Si", 0.0, 0.0015, 0.5893], ["Si", 0.1711, 0.3329, 0.5929], ["Si", 0.3327, 0.6658, 0.5915], ["Si", 0.3338, 0.168, 0.59], ["Si", 0.5033, 0.4997, 0.5908], ["Si", 0.6648, 0.8288, 0.5932], ["Si", 0.4952, 0.9962, 0.5916], ["Si", 0.6647, 0.3322, 0.5889], ["Si", 0.8363, 0.6675, 0.5896], ["Si", 0.8357, 0.1689, 0.5908], ["C", 0.165, 0.6654, 0.5779], ["C", 0.3321, 0.0003, 0.5772], ["C", 0.1666, 0.1674, 0.5769], ["C", 0.3352, 0.5001, 0.5784], ["C", 0.5005, 0.8319, 0.5781], ["C", 0.5003, 0.3337, 0.5765], ["C", 0.668, 0.6665, 0.5776], ["C", 0.8303, 0.9986, 0.5783], ["C", 0.6654, 0.1642, 0.5778], ["C", 0.8321, 0.499, 0.5765], ["C", 0.0006, 0.8352, 0.5766], ["C", 0.004, 0.3355, 0.5786], ["Si", 0.1662, 0.666, 0.5369], ["Si", 0.3329, 0.9999, 0.5366], ["Si", 0.1666, 0.167, 0.5364], ["Si", 0.3334, 0.5, 0.537], ["Si", 0.5004, 0.8329, 0.5371], ["Si", 0.5001, 0.3336, 0.5361], ["Si", 0.6665, 0.6666, 0.5367], ["Si", 0.8319, 0.9994, 0.5369], ["Si", 0.6661, 0.1656, 0.5367], ["Si", 0.8332, 0.4997, 0.5361], ["Si", 0.0004, 0.8339, 0.5362], ["Si", 0.0015, 0.3342, 0.5371], ["C", 0.1667, 0.5, 0.5229], ["C", 0.3333, 0.8333, 0.5229], ["C", 0.1667, 1.0, 0.5229], ["C", 0.3333, 0.3333, 0.5229], ["C", 0.5, 0.6667, 0.5229], ["C", 0.5, 0.1667, 0.5229], ["C", 0.6667, 0.5, 0.5229], ["C", 0.8333, 0.8333, 0.5229], ["C", 0.6667, 1.0, 0.5229], ["C", 0.8333, 0.3333, 0.5229], ["C", 0.0, 0.6667, 0.5229], ["C", 0.0, 0.1667, 0.5229], ["Si", 0.1667, 0.5, 0.4821], ["Si", 0.3333, 0.8333, 0.4821], ["Si", 0.1667, 1.0, 0.4821], ["Si", 0.3333, 0.3333, 0.4821], ["Si", 0.5, 0.6667, 0.4821], ["Si", 0.5, 0.1667, 0.4821], ["Si", 0.6667, 0.5, 0.4821], ["Si", 0.8333, 0.8333, 0.4821], ["Si", 0.6667, 1.0, 0.4821], ["Si", 0.8333, 0.3333, 0.4821], ["Si", 0.0, 0.6667, 0.4821], ["Si", 0.0, 0.1667, 0.4821], ["C", 0.1667, 0.6667, 0.4685], ["C", 0.3333, 0.0, 0.4685], ["C", 0.1667, 0.1667, 0.4685], ["C", 0.3333, 0.5, 0.4685], ["C", 0.5, 0.8333, 0.4685], ["C", 0.5, 0.3333, 0.4685], ["C", 0.6667, 0.6667, 0.4685], ["C", 0.8333, 0.0, 0.4685], ["C", 0.6667, 0.1667, 0.4685], ["C", 0.8333, 0.5, 0.4685], ["C", 0.0, 0.8333, 0.4685], ["C", 0.0, 0.3333, 0.4685], ["Si", 0.1667, 0.6667, 0.4278], ["Si", 0.3333, 0.0, 0.4278], ["Si", 0.1667, 0.1667, 0.4278], ["Si", 0.3333, 0.5, 0.4278], ["Si", 0.5, 0.8333, 0.4278], ["Si", 0.5, 0.3333, 0.4278], ["Si", 0.6667, 0.6667, 0.4278], ["Si", 0.8333, 0.0, 0.4278], ["Si", 0.6667, 0.1667, 0.4278], ["Si", 0.8333, 0.5, 0.4278], ["Si", 0.0, 0.8333, 0.4278], ["Si", 0.0, 0.3333, 0.4278], ["C", 1.0, 0.5, 0.4144], ["C", 0.1667, 0.8333, 0.4144], ["C", 0.0, 0.0, 0.4144], ["C", 0.1667, 0.3333, 0.4144], ["C", 0.3333, 0.6667, 0.4144], ["C", 0.3333, 0.1667, 0.4144], ["C", 0.5, 0.5, 0.4144], ["C", 0.6667, 0.8333, 0.4144], ["C", 0.5, 1.0, 0.4144], ["C", 0.6667, 0.3333, 0.4144], ["C", 0.8333, 0.6667, 0.4144], ["C", 0.8333, 0.1667, 0.4144], ["Si", 1.0, 0.5, 0.3736], ["Si", 0.1667, 0.8333, 0.3736], ["Si", 0.0, 0.0, 0.3736], ["Si", 0.1667, 0.3333, 0.3736], ["Si", 0.3333, 0.6667, 0.3736], ["Si", 0.3333, 0.1667, 0.3736], ["Si", 0.5, 0.5, 0.3736], ["Si", 0.6667, 0.8333, 0.3736], ["Si", 0.5, 1.0, 0.3736], ["Si", 0.6667, 0.3333, 0.3736], ["Si", 0.8333, 0.6667, 0.3736], ["Si", 0.8333, 0.1667, 0.3736], ["C", 0.1667, 0.6667, 0.36], ["C", 0.3333, 0.0, 0.36], ["C", 0.1667, 0.1667, 0.36], ["C", 0.3333, 0.5, 0.36], ["C", 0.5, 0.8333, 0.36], ["C", 0.5, 0.3333, 0.36], ["C", 0.6667, 0.6667, 0.36], ["C", 0.8333, 0.0, 0.36], ["C", 0.6667, 0.1667, 0.36], ["C", 0.8333, 0.5, 0.36], ["C", 0.0, 0.8333, 0.36], ["C", 0.0, 0.3333, 0.36], ["H", 0.1667, 0.6667, 0.3369], ["H", 0.3333, 0.0, 0.3369], ["H", 0.1667, 0.1667, 0.3369], ["H", 0.3333, 0.5, 0.3369], ["H", 0.5, 0.8333, 0.3369], ["H", 0.5, 0.3333, 0.3369], ["H", 0.6667, 0.6667, 0.3369], ["H", 0.8333, 0.0, 0.3369], ["H", 0.6667, 0.1667, 0.3369], ["H", 0.8333, 0.5, 0.3369], ["H", 0.0, 0.8333, 0.3369], ["H", 0.0, 0.3333, 0.3369], ["Si", 0.0005, 0.5005, 0.999], ["Si", 0.164, 0.8328, 0.9994], ["Si", 0.9985, 0.0, 0.0016], ["Si", 0.1644, 0.3319, 0.0001], ["Si", 0.3329, 0.6645, 0.9992], ["Si", 0.3327, 0.1675, 0.9992], ["Si", 0.498, 0.4982, 0.0001], ["Si", 0.665, 0.8334, 0.0005], ["Si", 0.4984, 0.0019, 0.9993], ["Si", 0.663, 0.3328, 0.9987], ["Si", 0.8324, 0.666, 0.0004], ["Si", 0.8327, 0.1649, 0.0], ["C", 0.1671, 0.6668, 0.0128], ["C", 0.3317, 0.9997, 0.0126], ["C", 0.1668, 0.1675, 0.0134], ["C", 0.331, 0.4982, 0.0133], ["C", 0.4978, 0.8337, 0.0127], ["C", 0.4985, 0.3331, 0.0135], ["C", 0.6653, 0.6668, 0.0132], ["C", 0.8308, 0.9986, 0.0141], ["C", 0.6663, 0.1669, 0.0128], ["C", 0.8324, 0.4981, 0.0127], ["C", 0.9991, 0.8335, 0.0138], ["C", 0.9985, 0.333, 0.0129], ["Si", 0.1668, 0.6666, 0.0538], ["Si", 0.333, 0.9998, 0.0538], ["Si", 0.1674, 0.1673, 0.0542], ["Si", 0.3325, 0.4993, 0.0541], ["Si", 0.4992, 0.8334, 0.0539], ["Si", 0.4997, 0.3332, 0.054], ["Si", 0.6665, 0.6667, 0.0541], ["Si", 0.8324, 0.9994, 0.0545], ["Si", 0.6667, 0.1668, 0.0538], ["Si", 0.8331, 0.4991, 0.0537], ["Si", 1.0, 0.8333, 0.0543], ["Si", 0.9995, 0.3335, 0.054], ["C", 0.1667, 0.5, 0.0677], ["C", 0.3333, 0.8333, 0.0677], ["C", 0.1667, 1.0, 0.0677], ["C", 0.3333, 0.3333, 0.0677], ["C", 0.5, 0.6667, 0.0677], ["C", 0.5, 0.1667, 0.0677], ["C", 0.6667, 0.5, 0.0677], ["C", 0.8333, 0.8333, 0.0677], ["C", 0.6667, 1.0, 0.0677], ["C", 0.8333, 0.3333, 0.0677], ["C", 0.0, 0.6667, 0.0677], ["C", 0.0, 0.1667, 0.0677], ["Si", 0.1667, 0.5, 0.1085], ["Si", 0.3333, 0.8333, 0.1085], ["Si", 0.1667, 1.0, 0.1085], ["Si", 0.3333, 0.3333, 0.1085], ["Si", 0.5, 0.6667, 0.1085], ["Si", 0.5, 0.1667, 0.1085], ["Si", 0.6667, 0.5, 0.1085], ["Si", 0.8333, 0.8333, 0.1085], ["Si", 0.6667, 1.0, 0.1085], ["Si", 0.8333, 0.3333, 0.1085], ["Si", 0.0, 0.6667, 0.1085], ["Si", 0.0, 0.1667, 0.1085], ["C", 0.1667, 0.6667, 0.1221], ["C", 0.3333, 0.0, 0.1221], ["C", 0.1667, 0.1667, 0.1221], ["C", 0.3333, 0.5, 0.1221], ["C", 0.5, 0.8333, 0.1221], ["C", 0.5, 0.3333, 0.1221], ["C", 0.6667, 0.6667, 0.1221], ["C", 0.8333, 0.0, 0.1221], ["C", 0.6667, 0.1667, 0.1221], ["C", 0.8333, 0.5, 0.1221], ["C", 0.0, 0.8333, 0.1221], ["C", 0.0, 0.3333, 0.1221], ["Si", 0.1667, 0.6667, 0.1628], ["Si", 0.3333, 0.0, 0.1628], ["Si", 0.1667, 0.1667, 0.1628], ["Si", 0.3333, 0.5, 0.1628], ["Si", 0.5, 0.8333, 0.1628], ["Si", 0.5, 0.3333, 0.1628], ["Si", 0.6667, 0.6667, 0.1628], ["Si", 0.8333, 0.0, 0.1628], ["Si", 0.6667, 0.1667, 0.1628], ["Si", 0.8333, 0.5, 0.1628], ["Si", 0.0, 0.8333, 0.1628], ["Si", 0.0, 0.3333, 0.1628], ["C", 1.0, 0.5, 0.1763], ["C", 0.1667, 0.8333, 0.1763], ["C", 0.0, 0.0, 0.1763], ["C", 0.1667, 0.3333, 0.1763], ["C", 0.3333, 0.6667, 0.1763], ["C", 0.3333, 0.1667, 0.1763], ["C", 0.5, 0.5, 0.1763], ["C", 0.6667, 0.8333, 0.1763], ["C", 0.5, 1.0, 0.1763], ["C", 0.6667, 0.3333, 0.1763], ["C", 0.8333, 0.6667, 0.1763], ["C", 0.8333, 0.1667, 0.1763], ["Si", 1.0, 0.5, 0.2171], ["Si", 0.1667, 0.8333, 0.2171], ["Si", 0.0, 0.0, 0.2171], ["Si", 0.1667, 0.3333, 0.2171], ["Si", 0.3333, 0.6667, 0.2171], ["Si", 0.3333, 0.1667, 0.2171], ["Si", 0.5, 0.5, 0.2171], ["Si", 0.6667, 0.8333, 0.2171], ["Si", 0.5, 1.0, 0.2171], ["Si", 0.6667, 0.3333, 0.2171], ["Si", 0.8333, 0.6667, 0.2171], ["Si", 0.8333, 0.1667, 0.2171], ["C", 0.1667, 0.6667, 0.2307], ["C", 0.3333, 0.0, 0.2307], ["C", 0.1667, 0.1667, 0.2307], ["C", 0.3333, 0.5, 0.2307], ["C", 0.5, 0.8333, 0.2307], ["C", 0.5, 0.3333, 0.2307], ["C", 0.6667, 0.6667, 0.2307], ["C", 0.8333, 0.0, 0.2307], ["C", 0.6667, 0.1667, 0.2307], ["C", 0.8333, 0.5, 0.2307], ["C", 0.0, 0.8333, 0.2307], ["C", 0.0, 0.3333, 0.2307], ["H", 0.1667, 0.6667, 0.2537], ["H", 0.3333, 0.0, 0.2537], ["H", 0.1667, 0.1667, 0.2537], ["H", 0.3333, 0.5, 0.2537], ["H", 0.5, 0.8333, 0.2537], ["H", 0.5, 0.3333, 0.2537], ["H", 0.6667, 0.6667, 0.2537], ["H", 0.8333, 0.0, 0.2537], ["H", 0.6667, 0.1667, 0.2537], ["H", 0.8333, 0.5, 0.2537], ["H", 0.0, 0.8333, 0.2537], ["H", 0.0, 0.3333, 0.2537], ["O", 0.9888, 0.78, 0.9028], ["O", 0.5905, 0.8536, 0.9048], ["O", 0.0709, 0.488, 0.8576], ["Hf", 0.4894, 0.1929, 0.9358], ["Nb", 0.3509, 0.3306, 0.653], ["Nb", 0.2947, 0.4511, 0.808], ["O", 0.7296, 0.3573, 0.7691], ["O", 0.2129, 0.1971, 0.8685], ["Hf", 0.0641, 0.6518, 0.8723], ["Hf", 0.076, 0.3005, 0.8617], ["Nb", 0.6513, 0.1839, 0.7545], ["O", 0.3208, 0.6473, 0.7234], ["O", 0.3388, 0.6517, 0.9635], ["O", 0.8543, 0.2264, 0.8697], ["O", 0.5093, 0.494, 0.6268], ["O", 0.5881, 0.0704, 0.8647], ["O", 0.8498, 0.056, 0.9141], ["O", 0.9685, 0.4937, 0.6271], ["O", 0.372, 0.0115, 0.9071], ["Nb", 0.3376, 0.8243, 0.7314], ["Hf", 0.4237, 0.3291, 0.8596], ["O", 0.8989, 0.6552, 0.85], ["O", 0.372, 0.6493, 0.8199], ["Hf", 0.5062, 0.8418, 0.7988], ["Hf", 0.5471, 0.6592, 0.9364], ["Hf", 0.3173, 0.817, 0.6502], ["O", 0.471, 0.9791, 0.6263], ["O", 0.6556, 0.838, 0.9641], ["O", 0.6873, 0.6293, 0.9168], ["O", 0.8366, 0.1507, 0.9643], ["O", 0.3113, 0.4522, 0.8554], ["O", 0.3392, 0.8148, 0.7713], ["Nb", 0.3698, 0.958, 0.8696], ["Nb", 0.0221, 0.1496, 0.9368], ["Hf", 0.72, 0.2969, 0.8814], ["O", 0.8461, 0.1898, 0.6264], ["O", 0.9548, 0.0754, 0.8546], ["O", 0.4479, 0.8931, 0.6864], ["Nb", 0.7889, 0.3036, 0.6492], ["Hf", 0.1875, 0.509, 0.9344], ["O", 0.1489, 0.8228, 0.9642], ["O", 0.9977, 0.0161, 0.9667], ["O", 0.5079, 0.0143, 0.9632], ["O", 0.1606, 0.8272, 0.6259], ["O", 0.6617, 0.808, 0.6286], ["O", 0.0913, 0.3242, 0.9097], ["O", 0.1204, 0.6254, 0.9138], ["O", 0.5217, 0.3061, 0.8969], ["O", 0.6442, 0.3238, 0.8421], ["Nb", 0.6563, 0.9967, 0.6988], ["O", 0.8401, 0.6653, 0.9656], ["O", 0.3883, 0.1293, 0.8467], ["O", 0.4391, 0.2551, 0.6771], ["O", 0.4142, 0.3655, 0.8125], ["O", 0.1279, 0.7029, 0.6744], ["O", 0.5798, 0.5649, 0.8626], ["Hf", 0.0545, 0.9792, 0.8769], ["O", 0.6048, 0.8435, 0.8421], ["O", 0.8233, 0.8439, 0.8759], ["O", 0.6737, 0.1443, 0.6732], ["O", 0.3387, 0.1695, 0.964], ["O", 0.001, 0.8623, 0.6736], ["O", 0.5657, 0.4975, 0.7387], ["O", 0.3136, 0.7564, 0.8709], ["Hf", 0.9937, 0.682, 0.9396], ["O", 0.0162, 0.5118, 0.963], ["O", 0.3297, 0.6709, 0.6271], ["O", 0.1514, 0.3286, 0.9637], ["Nb", 0.5419, 0.1448, 0.8197], ["O", 0.5423, 0.95, 0.7358], ["O", 0.4669, 0.1761, 0.7868], ["O", 0.6439, 0.0725, 0.7923], ["O", 0.7667, 0.6269, 0.676], ["O", 0.5806, 0.7599, 0.7694], ["Hf", 0.4426, 0.6672, 0.8655], ["O", 0.6154, 0.7782, 0.6995], ["O", 0.374, 0.576, 0.9093], ["O", 0.275, 0.2184, 0.7426], ["O", 0.1647, 0.8844, 0.8603], ["O", 0.6652, 0.3285, 0.6251], ["O", 0.8383, 0.019, 0.6817], ["O", 0.1104, 0.073, 0.9158], ["Hf", 0.5054, 0.6414, 0.735], ["O", 0.8647, 0.4535, 0.6759], ["O", 0.1935, 0.3307, 0.6282], ["O", 0.5068, 0.1986, 0.7325], ["Hf", 0.7484, 0.996, 0.8707], ["O", 0.3426, 0.19, 0.6248], ["O", 0.8437, 0.5042, 0.8946], ["Hf", 0.3187, 0.1338, 0.7102], ["Hf", 0.6181, 0.6629, 0.6613], ["O", 0.3456, 0.4723, 0.7688], ["O", 0.1084, 0.319, 0.8163], ["Hf", 0.6659, 0.0103, 0.9378], ["O", 0.6444, 0.3225, 0.9639], ["O", 0.4974, 0.5065, 0.965], ["O", 0.8512, 0.6721, 0.6245], ["O", 0.1752, 0.1714, 0.6803], ["O", 0.9991, 0.0119, 0.6247], ["O", 0.2427, 0.9257, 0.7185], ["O", 0.4158, 0.9392, 0.8243], ["Hf", 0.4482, 0.3387, 0.7648], ["Nb", 0.9987, 0.0232, 0.6644], ["O", 0.7672, 0.1592, 0.7259], ["Nb", 0.9463, 0.6493, 0.6587], ["Nb", 0.7715, 0.647, 0.8789], ["O", 0.4274, 0.5034, 0.6765], ["O", 0.6645, 0.1764, 0.9182]]}, "definitions": "The barrier for holes is the channel's valence edge less the insulator's, and that for electrons is the insulator's conduction edge less the channel's. By our own rule, the glass's valence edge passes over one filled level for every 20 anions, which in oxides usually puts it 0.2 to 0.7 eV under the highest, and with nitrogen can put it further. Its conduction edge passes over up to as many empty levels that are spread over fewer than ten atoms.", "run_times": ["r²SCAN and HSE06 on the channel's crystal (8 atoms): 8 s on 16 vCPUs (Intel Xeon).", "melt, quench and vibrations of the glass with PET-MAD, 6 runs (96 atoms): 1,964 to 2,461 s each on 4 vCPUs (AMD EPYC).", "r²SCAN relaxation of the glass in the DFT code, 6 runs (96 atoms): 124 to 821 s each on 16 vCPUs (AMD EPYC).", "levels of the glass in the DFT code, once with HSE06 and twice with dielectric-dependent PBE0, 6 runs (96 atoms): 454 to 756 s each on 16 vCPUs (AMD EPYC, Intel Xeon).", "melt and quench of the insulator on the channel with PET-MAD, 10 runs (276 atoms): 1,197 to 3,746 s each on 16 vCPUs (AMD EPYC, Intel Xeon).", "r²SCAN relaxation of the stack in the DFT code, 10 runs (372 atoms): 274 to 1,148 s each on 16 vCPUs (AMD EPYC, Intel Xeon)."]}